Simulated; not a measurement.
{"property": "binding energies and charge levels of a defect pair", "host": "α-Al₂O₃", "formula": "Al2O3", "space_group": "R-3c", "defect": "Ca on a site of Al next to Zn on a site of Al", "symbol": "Ca_Al–Zn_Al", "method": "The defects' values and the gaps are calculated by DFT, and not measured. The main ones are the hybrid HSE06's, with PBE0's and r²SCAN's beside them where those were obtained. The program is the DFT code, a plane-wave PAW code, at 420 eV, with one mean-value k-point in each supercell. In every functional the cell is held at r²SCAN's lattice, and the host's sites and the distances between them are r²SCAN's. At each charge r²SCAN relaxed many starts in the small cell (sites, bonds made or broken, spins and random moves), and the best of those in the main cell. HSE06 then relaxed the best few at the charges that might be stable, with further starts where a carrier might settle on one atom. PBE0, whose gap is wider, relaxed HSE06's lowest states again. Charged cells have Kumagai and Oba's correction (Phys. Rev. B 89, 195205), by our own code, with the static permittivity. Band edges are the perfect crystal's in the same functional, a hybrid's from a coarse mesh plus r²SCAN's change to a fine one, and they aren't shifted to the measured gap. As a check of the size, r²SCAN's lowest structures were relaxed again in the large cell. There is no spin–orbit coupling, dispersion term or vibrational energy. Each run's spin is collinear and fixed. Open shells with no net spin were tried only on dangling bonds in a covalent crystal, or where some moments had turned over by themselves. Holes on separate anions were mostly tried only with parallel spins, so their net spin is undecided.", "known_error": "Against 60 measured levels of pairs, most of them in Si and none a deep one in an oxide, this method's HSE06 missed by 0.09 eV on average and by at most 0.42, so close levels or spins may be in the wrong order, and 14 of the 60 came out metastable or at or beyond a band's edge. Against 18 measured binding energies HSE06 missed by 0.21 eV on average and by at most 0.74, nearly always binding too strongly. Other functionals' values weren't checked against measurements. Levels in wide-gap oxides and nitrides are probably less sure, since they move with the share of exact exchange. The large cell moved about 95% of r²SCAN's levels and bindings by 0.09 eV or less, though it tends to move a layered host's further. Searching 61 defects again, with three times the random moves, found a lower state in HSE06 for 5 of them, by 0.2 to 0.5 eV, and at 7 of 183 stable charges.", "definitions": "The two parts are nearest neighbours of their kinds of site, and an interstitial lies beside its partner or on an atom beside it. A binding energy is the separate parts' energy less the pair's, so it's positive where they attract. At a fixed charge the parts share it in the cheapest way that their counted states allow, which may leave a hole (h⁺) or an electron (e⁻) to the crystal. At a given Fermi level each has its own stable charge, and electrons come and go at that level. A neutral defect is the lowest of its neutral state and its charged ones with their carriers given to the crystal, at the band's edge or self-trapped. Each charge has the lowest sites, shape and spin that were found for it, so a level may join states on unlike sites. Levels are thermodynamic. Stable charges, structures and unlabelled values are HSE06's. A level at or just beyond an edge is of a localised state, and may lie inside the real gap, above all where HSE06's is too narrow. Another functional's values are for the same charges, from its own valence band, and may lie outside its own gap. They're left out where no such state was obtained in it, or its lowest isn't counted. A state isn't counted if a carrier has over 30% of its weight spread on the far half of the atoms, so shallow, hydrogen-like levels are missing, and such a donor or acceptor shows as charged across the gap. Nor is one in which the host breaks down at an extreme charge, by joining its anions with more holes than the parts bring or by further atoms leaving their sites, though most that have a milder charge's shape do count, as do most pairs with v_O at +2. Such states weren't searched in full. A state's energy is its cell's less the perfect cell's, with its electrons exchanged at the valence band's top and no reservoir for its atoms. Its nearest atoms are in Å from its middle. An atom's moment is the spin in its share of the cell, which can be a neighbour's dangling bond's. A small v is a vacancy.", "notes_with_values_in_HSE06_unless_they_name_another_method": ["Some of these results are doubtful; see the notes after them."], "band_gap_eV": {"HSE06": 8.11, "PBE0": 8.86, "r2SCAN": 7.14}, "binding_energies": {"at_fixed_charge": [{"reaction": "Ca_Al(+1) + Zn_Al(+1) → Ca_Al–Zn_Al(+2)", "doubt": "Undecided, since in HSE06 it would move by +1.2 eV with the rearranged states that aren't counted.", "binding_eV": {"HSE06": 0.71, "PBE0": 0.77, "r2SCAN": -0.03, "r2SCAN_in_the_large_cell": -0.01}}, {"reaction": "Ca_Al(+1) + Zn_Al(0) → Ca_Al–Zn_Al(+1)", "binding_eV": {"HSE06": 1.01, "PBE0": 1.04, "r2SCAN": 0.43, "r2SCAN_in_the_large_cell": 0.44}}, {"reaction": "Ca_Al(0) + Zn_Al(0) → Ca_Al–Zn_Al(0)", "binding_eV": {"HSE06": 0.77, "PBE0": 0.8, "r2SCAN": 0.38, "r2SCAN_in_the_large_cell": 0.37}}, {"reaction": "Ca_Al(-1) + Zn_Al(0) → Ca_Al–Zn_Al(-1)", "binding_eV": {"HSE06": 0.45, "PBE0": 0.48, "r2SCAN": 0.22, "r2SCAN_in_the_large_cell": 0.21}}, {"reaction": "Ca_Al(-1) + Zn_Al(-1) → Ca_Al–Zn_Al(-2)", "binding_eV": {"HSE06": -0.44, "PBE0": -0.44, "r2SCAN": -0.45, "r2SCAN_in_the_large_cell": -0.46}}], "by_fermi_level_in_HSE06": [{"fermi_level": "the valence band's top", "reaction": "Ca_Al(+2) + Zn_Al(+1) + e⁻ → Ca_Al–Zn_Al(+2)", "doubt": "Undecided, since in HSE06 it would move by +1.2 eV with the rearranged states that aren't counted.", "binding_eV": {"HSE06": 0.47}}, {"fermi_level": "mid-gap", "reaction": "Ca_Al(-1) + Zn_Al(-1) → Ca_Al–Zn_Al(-2)", "binding_eV": {"HSE06": -0.44}}, {"fermi_level": "the conduction band's bottom", "reaction": "Ca_Al(-1) + Zn_Al(-1) → Ca_Al–Zn_Al(-2)", "binding_eV": {"HSE06": -0.44}}], "between_neutral_defects_in_HSE06": {"binding_eV": {"HSE06": 0.77}, "with_their_carriers_in_the_crystal": []}, "further_apart_in_r2SCAN": {"charge": -2, "about": "Some pairings beyond nearest neighbours, on the nearest pair's kinds of site, each relaxed once at its spin, with no search. A negative energy means that it's bound more strongly.", "pairings": [{"sites_apart_Å": 3.85, "energy_above_the_nearest_pair_eV": {"r2SCAN": -0.22}}]}}, "stable_charges_in_HSE06": [2, 1, 0, -1, -2], "charge_transition_levels": [{"transition": "(+2/+1)", "above_valence_band_eV": {"HSE06": 0.27, "PBE0": 0.64, "r2SCAN": -0.22, "r2SCAN_in_the_large_cell": -0.2}, "below_conduction_band_in_HSE06_eV": 7.84}, {"transition": "(+1/0)", "above_valence_band_eV": {"HSE06": 0.88, "PBE0": 1.26, "r2SCAN": 0.13, "r2SCAN_in_the_large_cell": 0.14}, "below_conduction_band_in_HSE06_eV": 7.23}, {"transition": "(0/-1)", "above_valence_band_eV": {"HSE06": 1.3, "PBE0": 1.69, "r2SCAN": 0.59, "r2SCAN_in_the_large_cell": 0.59}, "below_conduction_band_in_HSE06_eV": 6.8}, {"transition": "(-1/-2)", "above_valence_band_eV": {"HSE06": 1.91, "PBE0": 2.29, "r2SCAN": 1.43, "r2SCAN_in_the_large_cell": 1.44}, "below_conduction_band_in_HSE06_eV": 6.19}], "parts_alone": {"Ca_Al": {"stable_charges_in_HSE06": [2, 1, 0, -1], "charge_transition_levels": [{"transition": "(+2/+1)", "above_valence_band_eV": {"HSE06": 0.24, "PBE0": 0.63, "r2SCAN": -0.27, "r2SCAN_in_the_large_cell": -0.23}, "below_conduction_band_in_HSE06_eV": 7.86}, {"transition": "(+1/0)", "above_valence_band_eV": {"HSE06": 0.64, "PBE0": 1.02, "r2SCAN": 0.08, "r2SCAN_in_the_large_cell": 0.08}, "below_conduction_band_in_HSE06_eV": 7.47}, {"transition": "(0/-1)", "above_valence_band_eV": {"HSE06": 0.99, "PBE0": 1.37, "r2SCAN": 0.43, "r2SCAN_in_the_large_cell": 0.43}, "below_conduction_band_in_HSE06_eV": 7.12}]}, "Zn_Al": {"stable_charges_in_HSE06": [1, 0, -1], "charge_transition_levels": [{"transition": "(+1/0)", "above_valence_band_eV": {"HSE06": 0.56, "PBE0": 0.92, "r2SCAN": 0.24, "r2SCAN_in_the_large_cell": 0.25}, "below_conduction_band_in_HSE06_eV": 7.55}, {"transition": "(0/-1)", "above_valence_band_eV": {"HSE06": 1.02, "PBE0": 1.38, "r2SCAN": 0.76, "r2SCAN_in_the_large_cell": 0.77}, "below_conduction_band_in_HSE06_eV": 7.09}]}}, "states": [{"method": "HSE06", "charge": 2, "stable_for_fermi_levels_eV": [0.0, 0.27], "net_spin_μB": 2, "structure": "One Ca lies 0.44 Å from a 6-fold site of Al, with 7 O at 2.09 to 2.86 Å. One Zn lies 0.82 Å from a 6-fold site of Al, with 4 O at 1.85 to 2.26 Å. Those two atoms are 3.64 Å apart. Of the host's other atoms, these have drawn together: O–O from 2.53 to 1.47 Å. Its largest moments, in μB, are 0.78 on O, 0.50 on O and 0.41 on O.", "energy_eV": {"HSE06": -4050.234}, "of_which_Kumagai_Oba_correction_eV": 0.848, "nearest_atoms": ["Ca -0.04 -1.27 -1.30", "Zn 0.04 1.27 1.30", "O 0.89 2.92 1.32", "O 1.10 -0.26 1.28", "O -1.82 1.20 1.42", "O 1.96 -1.60 -0.81", "O -1.09 -3.14 -0.82", "O -0.73 0.84 -0.77", "O -1.47 -1.44 -3.08", "O 0.80 -0.11 -3.10", "O 0.81 -2.74 -3.04", "O 1.72 1.22 -1.07", "O -3.01 -4.08 -0.91"], "next_state_found": {"method": "HSE06", "higher_by_eV": {"HSE06": 0.44}, "net_spin_μB": 4, "structure": "One Ca lies 0.34 Å from a 6-fold site of Al, with 6 O at 2.14 to 2.30 Å. One Zn lies 0.35 Å from a 6-fold site of Al, with 5 O at 1.88 to 2.41 Å. Those two atoms are 3.46 Å apart. Its largest moments, in μB, are 0.72 on O, 0.58 on O, 0.50 on O, 0.47 on O, 0.45 on O and 0.41 on O."}}, {"method": "HSE06", "charge": 1, "stable_for_fermi_levels_eV": [0.27, 0.88], "net_spin_μB": 1, "structure": "One Ca lies 0.48 Å from a 6-fold site of Al, with 7 O at 2.10 to 2.89 Å. One Zn lies 0.82 Å from a 6-fold site of Al, with 4 O at 1.85 to 2.23 Å. Those two atoms are 3.59 Å apart. Of the host's other atoms, these have drawn together: O–O from 2.53 to 1.47 Å. Its largest moments, in μB, are 0.78 on O.", "energy_eV": {"HSE06": -4049.968}, "of_which_Kumagai_Oba_correction_eV": 0.278, "nearest_atoms": ["Ca -0.03 -1.24 -1.29", "Zn 0.03 1.24 1.29", "O 0.88 2.89 1.31", "O 1.09 -0.28 1.26", "O -1.83 1.17 1.41", "O 1.98 -1.62 -0.81", "O -0.99 -3.05 -0.83", "O -0.70 0.88 -0.78", "O 0.80 -0.12 -3.13", "O -1.47 -1.46 -3.08", "O 0.82 -2.75 -3.07", "O 1.73 1.19 -1.08"], "next_state_found": {"method": "HSE06", "higher_by_eV": {"HSE06": 0.23}, "net_spin_μB": 1, "structure": "One Ca lies 0.61 Å from a 6-fold site of Al, with 9 O at 2.09 to 2.90 Å. One Zn lies 0.62 Å from a 6-fold site of Al, with 4 O at 1.85 to 2.17 Å. Those two atoms are 3.34 Å apart. Of the host's other atoms, these have drawn together: O–O from 2.53 to 1.46 Å. Its largest moments, in μB, are 0.78 on O."}}, {"method": "HSE06", "charge": 0, "stable_for_fermi_levels_eV": [0.88, 1.3], "net_spin_μB": 0, "structure": "One Ca lies 0.44 Å from a 6-fold site of Al, with 6 O at 2.09 to 2.45 Å. One Zn lies 0.57 Å from a 6-fold site of Al, with 5 O at 1.86 to 2.37 Å. Those two atoms are 3.48 Å apart. Of the host's other atoms, these have drawn together: O–O from 2.53 to 1.47 Å. Of the host's other atoms, these have drawn apart: Al–O from 1.86 to 2.43 Å.", "energy_eV": {"HSE06": -4049.09}, "of_which_Kumagai_Oba_correction_eV": 0, "nearest_atoms": ["Ca -0.05 -1.27 -1.18", "Zn 0.05 1.27 1.18", "O 0.83 2.93 1.49", "O 1.04 -0.28 1.42", "O -1.82 1.17 1.55", "O 1.95 -1.61 -0.68", "O -1.03 -3.06 -0.68", "O -0.92 0.74 -0.69", "O -1.50 -1.47 -2.95", "O 0.77 -0.13 -3.00", "O -0.90 2.20 -0.78", "O 0.80 -2.76 -2.94", "O 1.52 1.24 -0.85"], "next_state_found": {"method": "HSE06", "higher_by_eV": {"HSE06": 0.27}, "net_spin_μB": 2, "structure": "One Ca lies 0.34 Å from a 6-fold site of Al, with 6 O at 2.08 to 2.35 Å. One Zn lies 0.38 Å from a 6-fold site of Al, with 5 O at 1.88 to 2.43 Å. Those two atoms are 3.44 Å apart. Its largest moments, in μB, are 0.74 on O, 0.53 on O and 0.42 on O."}}, {"method": "HSE06", "charge": -1, "stable_for_fermi_levels_eV": [1.3, 1.91], "net_spin_μB": 1, "structure": "One Ca lies 0.33 Å from a 6-fold site of Al, with 6 O at 2.08 to 2.34 Å. One Zn lies on a 6-fold site of Al, with 6 O at 1.90 to 2.33 Å. Those two atoms are 3.40 Å apart. Its largest moments, in μB, are 0.49 on O and 0.42 on O.", "energy_eV": {"HSE06": -4047.788}, "of_which_Kumagai_Oba_correction_eV": 0.054, "nearest_atoms": ["Ca -0.02 -1.33 -1.06", "Zn 0.02 1.33 1.06", "O 0.80 2.95 1.67", "O 1.02 -0.21 1.63", "O -1.82 1.22 1.72", "O -0.95 0.50 -0.54", "O 1.96 -1.56 -0.49", "O -1.07 -3.04 -0.49", "O 1.52 1.29 -0.62", "O 0.73 -0.06 -2.80", "O -1.53 -1.44 -2.77", "O -0.75 2.69 -0.67", "O 0.79 -2.72 -2.76"], "next_state_found": {"method": "HSE06", "higher_by_eV": {"HSE06": 0.21}, "net_spin_μB": 1, "structure": "One Zn lies on a 6-fold site of Al, with 6 O at 1.89 to 2.28 Å. One Ca lies on a 6-fold site of Al, with 6 O at 2.08 to 2.32 Å. Those two atoms are 2.85 Å apart. Its largest moments, in μB, are 0.58 on O and 0.32 on O."}}, {"method": "HSE06", "charge": -2, "stable_for_fermi_levels_eV": [1.91, 8.11], "net_spin_μB": 0, "structure": "One Zn lies on a 6-fold site of Al, with 6 O at 1.92 to 2.26 Å. One Ca lies on a 6-fold site of Al, with 6 O at 2.05 to 2.31 Å. Those two atoms are 2.81 Å apart.", "energy_eV": {"HSE06": -4045.877}, "of_which_Kumagai_Oba_correction_eV": 0.471, "nearest_atoms": ["Zn -1.15 0.67 0.44", "Ca 1.15 -0.67 -0.44", "O -0.25 -0.80 1.28", "O -0.38 2.32 1.15", "O -2.97 0.55 1.14", "O 0.16 0.96 -1.18", "O 0.34 -2.47 -1.11", "O 3.14 -0.57 -1.11", "O -1.94 -0.63 -1.14", "O -2.01 2.05 -1.14", "O 2.02 0.61 1.22", "O 1.97 -2.08 1.21"], "next_state_found": {"method": "HSE06", "higher_by_eV": {"HSE06": 0.03}, "net_spin_μB": 0, "structure": "One Ca lies on a 6-fold site of Al, with 6 O at 2.05 to 2.30 Å. One Zn lies on a 6-fold site of Al, with 6 O at 1.94 to 2.26 Å. Those two atoms are 3.41 Å apart."}}], "search": {"charges_tried": [-4, -3, -2, -1, 0, 1, 2], "r2SCAN_relaxations_in_the_small_cell": 390, "r2SCAN_relaxations_in_the_main_cell": 58, "HSE06_relaxations": 51}, "host_crystal": {"lattice": "relaxed in r²SCAN", "primitive_cell_Å": ["-4.7587 0.0000 0.0000", "2.3794 -4.1212 0.0000", "-2.3794 1.3737 4.3315"], "atoms_Å": ["Al -4.7587 0.0000 1.9243", "Al 0.0000 -2.7474 2.4072", "Al -2.3794 -1.3737 0.2415", "Al -2.3794 -1.3737 4.0901", "O -3.3008 0.0000 3.2487", "O -1.4579 -2.7474 1.0829", "O -3.1083 -2.8586 3.2487", "O -1.6504 0.1112 1.0829", "O -0.7289 -1.2626 3.2487", "O -4.0298 -1.4849 1.0829"], "static_permittivity_in_r2SCAN_xx_yy_zz": [9.3, 9.3, 11.3], "supercells": {"small": {"atoms": 80, "nearest_image_Å": 9.5}, "main": {"atoms": 190, "nearest_image_Å": 12.7, "matrix": [[-2, -3, -1], [0, 2, -1], [3, 0, -1]], "k_point": [0.23, -0.23, -0.25]}, "large": {"atoms": 380, "nearest_image_Å": 16.1}}}, "notes_on_the_results": {"notes_with_values_in_HSE06_unless_they_name_another_method": ["Ca_Al–Zn_Al(+2) has more bonds between the host's anions than at -2, so its further holes may be held by the rearranged host as much as by the defect.", "Ca_Al–Zn_Al(+1) has more bonds between the host's anions than at -2, so its further holes may be held by the rearranged host as much as by the defect.", "Ca_Al–Zn_Al(+2) has a state in which atoms of the host have joined or left their sites to take the further holes, which isn't counted. It would lie under the less positive charges for a Fermi level below 1.18 eV. The state that is given lies 1.22 eV above it.", "Ca_Al(+2) has another spin within 0.1 eV, so its spin is undecided."]}, "run_times": ["search of many r²SCAN relaxations, four at a time, in the small cell, 9 runs (80 atoms): 514 to 1,160 s each on 16 vCPUs (AMD EPYC).", "r²SCAN relaxation, in the main cell, 60 runs: 32 to 359 s each on 8 vCPUs (AMD EPYC, Intel Xeon).", "HSE06 band edges, in the primitive cell (10 atoms): 9 s on 32 vCPUs (AMD EPYC).", "r²SCAN band edges, in the primitive cell, 2 runs (10 atoms): 8 to 29 s each on 32 vCPUs (AMD EPYC).", "HSE06 relaxation, in the main cell, 52 runs: 5 to 27 s each on one H100.", "r²SCAN relaxation, in the large cell: 32 s on 32 vCPUs (AMD EPYC).", "r²SCAN relaxation, in the large cell, 5 runs: 6 to 10 s each on one H100.", "PBE0 relaxation, in the main cell, 6 runs: 5 to 10 s each on one H100.", "PBE0 band edges, in the primitive cell (10 atoms): 10 s on 32 vCPUs (AMD EPYC)."]}